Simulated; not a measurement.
{"formula": "In2AlCrS6", "space_group": "C2/c", "property": "band gap and magnetic moments under pressure", "method": {"name": "r²SCAN, from cells of slightly less and more volume with the shape and atoms relaxed, at 0 K", "program": "dft", "known_error": "In our tests of r²SCAN on nine mostly stiff crystals without moments, the gap's dE/d ln V was on average 1.0 eV from the measured one and its dE/dP 7 meV per GPa, though a soft crystal's error per GPa can be many times that, and those tests say nothing of a magnet's slopes."}, "notes": ["The remaining notes are on the crystal's structure and ground state.", "r²SCAN can choose the wrong magnetic order, or give one to a crystal that really has none."], "caution": "The crystal's structure or ground state is in some doubt; see the notes after the results.", "structure": {"cell": {"a": 12.05, "b": 11.002, "c": 6.384, "beta": 99.16}, "sites": [["In", "8f", 0.1826, 0.0991, 0.2923], ["Al", "4e", 0, 0.7507, 0.25], ["Cr", "4e", 0, 0.416, 0.25], ["S", "8f", 0.1041, 0.4158, 0.6128], ["S", "8f", 0.1145, 0.2775, 0.0875], ["S", "8f", 0.1266, 0.1018, 0.6431]], "relaxed_in": "r²SCAN", "starting_structure": "a calculated one from the Alexandria database"}, "values": {"gap_slope_with_pressure_meV_per_GPa": 36.9, "gap_slope_with_log_volume_eV": -2.7, "least_direct_gap_slope_with_log_volume_eV": -2.15, "log_moment_slope_with_log_volume": 0.34, "hydrostatic_bulk_modulus_GPa": 73.0}, "ground_state": {"method": "r²SCAN", "program": "dft", "energy_above_hull_meV_per_atom": 62, "band_gap_eV": 1.48, "magnetic_order": "antiferromagnetic"}, "notes_on_the_results": {"notes": ["With 2% less and more volume (steps of 0.02 in ln V), and the shape and atoms relaxed, in the same magnetic order, the pressure changes by +1.52 and −1.40 GPa, which is a bulk modulus of 73.0 GPa. Each 1% of volume changes a by 0.44%, b by 0.28% and c by 0.30%, and the angles too.", "The r²SCAN gap changes by +54 meV when squeezed and by −54 meV when stretched, so dE/d ln V is −2.70 eV and dE/dP is 36.9 meV per GPa.", "The least direct gap changes by +41 meV when squeezed and by −44 meV when stretched, so its dE/d ln V is −2.15 eV and its dE/dP is 29.4 meV per GPa.", "The integral of the spin density's size, which is 0.35 μB per atom, changes by −0.67% when squeezed and by +0.70% when stretched, so d ln m/d ln V is 0.34.", "The remaining notes are on the crystal's structure and ground state.", "Without a U, the gap in r²SCAN of a compound with moments on an open d shell can be several times too narrow."]}, "run_times": {"this_property": ["r²SCAN relaxation in a fixed cell, 7 runs (40 atoms, 54 k-points, spin-polarised): from 27 s (1 step) to 97 s (6 steps) on 16 vCPUs (AMD EPYC), summing to 7.1 min.", "r²SCAN single point with band energies, 3 runs (40 atoms, 54 k-points, bands at 23 k-points, spin-polarised): 35 to 44 s each on 16 vCPUs (AMD EPYC), summing to 2.0 min.", "Together these used 2.4 vCPU-hours."]}}